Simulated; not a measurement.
{"formula": "Na3Mg2SbS6", "space_group": "C2/m", "property": "relaxed structure and formation energy", "method": {"name": "r²SCAN", "program": "dft", "known_error": "On compounds other than oxides and halides in our tests, it missed measured formation enthalpies by 0.06 eV per atom and volumes by 1.6% on average. Its competing phases and elements may have used any of our builds. Put on one zero, their energies agreed within 0.13 meV per atom in nine of ten, but about one magnetic run in fifty ended in another state."}, "notes": ["A learned potential took the relaxation's first steps, and DFT finished it. No distortion of lower symmetry was looked for, except any that an order of spins or orbitals brings, so the crystal may be unstable against one.", "The values with spin–orbit coupling rest on a further run, with no atom moved. All the others leave it out.", "The hull is built from a list of measured and predicted phases of these elements, in the same method. Most of those were relaxed by a learned potential and then loosely by DFT, which in a few left the potential's cell as it was.", "A label such as Na1 counts that element's sites, in the structure's order.", "The formation energy is relative to bcc Na, hcp Mg, rhombohedral Sb and orthorhombic S₈.", "Our list of phases has no other structure of this formula, so none was compared.", "The gap in r²SCAN is typically 20 to 30% too narrow, by our tests."], "structure": {"cell": {"a": 6.502, "b": 11.26, "c": 6.936, "beta": 108.25}, "sites": [["Na", "2a", 0, 0, 0], ["Na", "4g", 0, 0.3343, 0], ["Mg", "4h", 0, 0.1667, 0.5], ["Sb", "2d", 0, 0.5, 0.5], ["S", "4i", 0.2497, 0, 0.7131], ["S", "8j", 0.2324, 0.339, 0.7155]], "relaxed_in": "r²SCAN", "before_relaxation": {"source": "a calculated one from the Alexandria database", "space_group": "C2/m", "cell": {"a": 6.534, "b": 11.324, "c": 7.019, "beta": 108.13}, "sites": [["Na", "2a", 0, 0, 0], ["Na", "4g", 0, 0.3355, 0], ["Mg", "4h", 0, 0.1668, 0.5], ["Sb", "2d", 0, 0.5, 0.5], ["S", "4i", 0.2483, 0, 0.7119], ["S", "8j", 0.2325, 0.3386, 0.7146]]}}, "values": {"formation_energy_eV_per_atom": -1.198, "energy_above_hull_meV_per_atom": 0, "cohesive_energy_eV_per_atom": 3.44, "band_gap_eV": 1.44, "gap_is_direct": false, "least_direct_gap_eV": 1.51, "density_g_per_cm3": 2.97, "volume_Å3_per_atom": 20.09, "magnetic_order": "none", "formation_energy_with_spin_orbit_eV_per_atom": -1.196, "band_gap_with_spin_orbit_eV": 1.44, "least_direct_gap_with_spin_orbit_eV": 1.51, "dimensions_of_bonding": 3, "is_polar": false, "nearest_neighbours_Å": {"Sb–S": 2.52, "Mg–S": 2.62, "Na–S": 2.84}, "neighbours": {"Na1": "6 S (4 at 2.84 and 2 at 2.94 Å) [NaS₆ octahedron, angles 79 to 101°]", "Na2": "6 S (4 at 2.84 and 2 at 2.93 Å) [NaS₆ octahedron, angles 79 to 99°]", "Mg": "6 S (4 at 2.62 and 2 at 2.63 Å) [MgS₆ octahedron, angles 84 to 94°]", "Sb": "6 S (2 at 2.52 and 4 at 2.53 Å) [SbS₆ octahedron]", "S1": "1 Sb at 2.52 Å, 2 Mg at 2.62 Å and 3 Na (2 at 2.84 and 1 at 2.94 Å)", "S2": "1 Sb at 2.53 Å, 2 Mg at 2.62 and 2.63 Å and 3 Na (2 at 2.84 and 1 at 2.93 Å)"}, "shortest_distances_of_other_pairs_Å": {"Na–Na": 3.73, "Mg–Sb": 3.75, "Mg–Mg": 3.75, "Na–Sb": 3.94, "Na–Mg": 3.94}, "lowest_mixture_of_other_formulas": [{"formula": "Na3SbS4", "space_group": "P-42_1c", "share_of_atoms": 0.667, "formation_energy_eV_per_atom": -0.941}, {"formula": "MgS", "space_group": "Fm-3m", "share_of_atoms": 0.333, "formation_energy_eV_per_atom": -1.677, "structure_is_from": "the Materials Project"}], "energy_above_that_mixture_meV_per_atom": -12}, "notes_on_the_results": {"notes": ["Through its 6 S, each Na shares edges with 6 Na, 4 Mg and 2 Sb, and corners with 4 Mg and 2 Sb. Through its 6 S, Mg shares edges with 6 Na, 3 Mg and 3 Sb, and corners with 6 Na. Through its 6 S, Sb shares edges with 6 Na and 6 Mg, and corners with 6 Na.", "The relaxed crystal is itself among the listed phases, one from Alexandria.", "No moments survive from a start with parallel spins.", "The band gap is indirect, from a point near k = (0.11, 0.33, −0.26) to a point near k = (0.63, 0, −0.51). The least direct gap lies at a point near k = (0.34, 1, −0.43). Here k is in the reciprocal axes of the conventional cell."]}, "run_times": {"relaxation_and_ground_state": ["The learned potential PET-MAD, first guess at the structure, which DFT may not use (12 atoms): 14 s on 4 vCPUs (Intel Xeon).", "r²SCAN single point (12 atoms, 36 k-points, spin-polarised): 5 s on 16 vCPUs (Intel Xeon).", "r²SCAN single point, 2 runs (12 atoms): 7 s (3×3×3 k-mesh) and 11 s (180 k-points) on 4 vCPUs.", "r²SCAN relaxation (12 atoms, 36 k-points, 5 steps): 11 s on 4 vCPUs (Intel Xeon 6975P-C).", "r²SCAN single point with band energies, 3 runs (12 atoms, 36 k-points): from 9 s (bands at 39 k-points) to 26 s (bands at 26 k-points) on 4 vCPUs (Intel Xeon), summing to 46 s.", "r²SCAN+SOC single point with band energies (12 atoms, 3×3×3 k-mesh, bands at 13 k-points): 14 s on 4 vCPUs (AMD EPYC 9R45).", "Together these used 8.2 vCPU-minutes."]}}